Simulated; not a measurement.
{"formula": "BaAu11Zn", "space_group": "C2/m", "property": "orbital make-up of the electronic states", "method": {"name": "r²SCAN, with Löwdin's projections of the states", "program": "our DFT code", "known_error": "In our tests on 61 crystals, our DFT code and VASP agreed within 0.05 eV on a centre and 1 point on a share nine times in ten, but another choice of orbitals often changes a share by 10 to 60% of itself, and typically moves a centre by 0.1 eV, or by 0.3 for an early metal's d and 0.7 for a metal's p."}, "notes": ["Our DFT code projects the states on free atoms' orbitals, made orthogonal by Löwdin's method, and our own script averages over energy, so counts and shares are approximate.", "A shell's centre is the mean energy of the middle 80% of its filled states, over all its element's atoms, and its marks are the means around their 10% and 90% points. Its count includes its share of the bonds, so a formally empty shell has one too.", "In our tests against measurement (in arXiv:1505.05245 and arXiv:2007.11150), r²SCAN put the d states of Zn and Cd 1.6 to 3.2 eV too high.", "Energies are from the Fermi level, and states are counted down to −12 eV, or −17 for Ba 5p and Zn 3d. A shell may have gaps between its marks, so its centre is a mean and needn't be a level. Weight in a distant band can pull a mark far out, and the centre too.", "Densities of states are of both spins, and are converged to about 5%, except beside narrow peaks and in dips. Those at the Fermi level are averaged over about 0.1 eV, so beside a steep edge they take in its tail.", "The empty d shell of Ba is projected on for the shares, and not for the counts.", "The d shell of Ba is wide enough to take in part of the neighbours' states, so its weight at the Fermi level can be too high.", "These states are calculated without spin–orbit coupling, which would split Au 5d and Ba 5p."], "caution": "Some of these results are doubtful; see the notes after them.", "values": {"filled_shells": {"Ba 5p": {"electrons_per_atom": 6.0, "centre_eV": -13.5, "lower_mark_eV": -13.6, "upper_mark_eV": -12.8}, "Au 5d": {"electrons_per_atom": 9.8, "centre_eV": -4.35, "lower_mark_eV": -6.2, "upper_mark_eV": -2.6}, "Zn 3d": {"electrons_per_atom": 10.0, "centre_eV": -7.67, "lower_mark_eV": -8.0, "upper_mark_eV": -6.5}}, "states_at_the_fermi_level_per_eV_per_atom": 0.29, "mean_states_per_eV_per_atom_in_ranges_from_the_fermi_level": {"−1.5 to 0 eV": 0.27, "−0.3 to 0 eV": 0.26, "0 to 0.3 eV": 0.28, "0 to 1.5 eV": 0.31}, "shares_at_the_fermi_level_percent": {"Au 5d": 23, "Ba 5d": 10, "the rest": 67}, "states_at_the_fermi_level_per_eV_per_atom_of_its_element": {"Ba 5d": 0.36, "Au 5d": 0.08, "Zn 3d": 0.007}}, "structure": {"cell": {"a": 5.518, "b": 13.129, "c": 7.314, "beta": 107.44}, "sites": [["Ba", "2a", 0, 0, 0], ["Au", "2c", 0, 0, 0.5], ["Au", "4e", 0.25, 0.25, 0], ["Au", "8j", 0.0869, 0.3908, 0.2342], ["Au", "8j", 0.1402, 0.1792, 0.3496], ["Zn", "2d", 0, 0.5, 0.5]], "relaxed_in": "r²SCAN", "starting_structure": "a calculated one from the Alexandria database"}, "ground_state": {"method": "r²SCAN", "program": "our DFT code", "energy_above_hull_meV_per_atom": 14, "magnetic_order": "none"}, "notes_on_the_results": {"notes": ["Within 1.5 eV of the Fermi level the density of states, per eV and atom and averaged over about 0.1 eV, is highest (0.38) at the upper end of that range. Within 1.5 eV of the Fermi level it is lowest (0.24) at −0.30 eV.", "The rest of the states lies in shells that aren't named, such as most elements' outer s, or in no orbital, as between the atoms. At the Fermi level it is so large that the named shells are a poor description. Most metals' empty p shells aren't projected on, so their neighbours' counts and shares take in part of that weight."]}, "run_times": {"this_property": ["Our DFT code, r²SCAN single point with density of states, 2 runs (13 atoms, 245 k-points, 1,960-point k-mesh for the density of states): 78 to 84 s each on 16 vCPUs (AMD EPYC).", "Of these, the runs added for the analysis of the shells (methods run: r²SCAN) used 22 vCPU-minutes.", "Of these, the runs added for the analysis of the Fermi level (methods run: r²SCAN) used 21 vCPU-minutes.", "A calculation may also rest on runs that weren't added for it."]}}